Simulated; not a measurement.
{"formula": "Sr3Mg2Cu2As4", "space_group": "P-3m1", "property": "self-trapping of a carrier as a small polaron", "of": {"carrier": "hole"}, "method": {"name": "r²SCAN supercell at one k-point, searched from several distortions in PBEsol, with the carrier's self-interaction avoided by taking its energy from an orbital of the distorted, neutral cell and its forces from a run with a twentieth of it", "program": "VASP 6.6.1, with our DFT code for the permittivities", "known_error": "In 34 cases in oxides and halides, of which only three were free holes, it agreed with measurement on whether a carrier traps itself."}, "notes": ["The supercell has 77 atoms, and its images lie 11.4 Å apart. In that cell, at one mean-value k-point, away from Γ, VASP relaxed three starting distortions with PBEsol, in which none bound the hole, and then the likeliest of them with r²SCAN. In r²SCAN, at that k-point, the undistorted cell's highest filled orbital is 56% on Cu and 39% on As, counting only what lies within spheres about the atoms.", "A starting distortion around a single atom was calculated for Cu and As, and for no other element.", "Only a few of the crystal's bonds and sites were distorted, so a trap elsewhere isn't ruled out."], "structure": {"cell": {"a": 4.317, "c": 15.979}, "sites": [["Sr", "1a", 0, 0, 0], ["Sr", "2c", 0, 0, 0.265], ["Mg", "2d", "1/3", "2/3", 0.4405], ["Cu", "2d", "1/3", "2/3", 0.867], ["As", "2d", "1/3", "2/3", 0.1325], ["As", "2d", "1/3", "2/3", 0.6113]], "relaxed_in": "r²SCAN", "starting_structure": "a calculated one from the Alexandria database"}, "values": {"trapping_energy_eV": 0.0}, "ground_state": {"method": "r²SCAN", "program": "our DFT code", "energy_above_hull_meV_per_atom": 7, "magnetic_order": "none"}, "notes_on_the_results": {"notes": ["No self-trapped hole was found. From the likeliest starting structure it spread too far to count as localised in both functionals, even when the forces that it exerts on the atoms were artificially increased. So the trapping energy is given as 0. A large polaron, wider than the cell, isn't ruled out.", "The remaining notes are on the crystal's structure and ground state.", "At its size, the gap in r²SCAN is typically 20 to 40% too narrow, by our tests, and can be under half the real one."]}, "run_times": {"this_property": ["Our DFT code, r²SCAN single point (11 atoms, 54 k-points): 9 s on 4 vCPUs (AMD EPYC).", "Our DFT code, r²SCAN DFPT Γ-point phonons, permittivity and Born charges with their ground state (11 atoms, 98 k-points, 242-point k-mesh for the density and further k-points of its own for the field's response): 2.4 min on 16 vCPUs (AMD EPYC)."]}}